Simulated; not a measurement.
{"formula": "TiMn3", "space_group": "Cm", "property": "electric field gradients and quadrupole couplings", "method": {"name": "r²SCAN", "program": "dft", "known_error": "In our tests on 74 crystals, none a known magnet or with a U, 83 quadrupole couplings lay typically 10% from the measured ones, but small ones can be far off, and in four salts with nearly degenerate d orbitals Fe's Mössbauer splittings were mostly 1.6 to 3 times too large."}, "notes": ["The gradients are for atoms at rest. Vzz is the tensor's principal value of largest size. A coupling is the size of eQVzz/h, for the isotope's tabulated quadrupole moment Q (Stone, IAEA, INDC(NDS)-0833, 2021). A site's number counts its element's sites in the structure's order.", "The gradients are those of the magnetic state, whose order, uneven filling of the orbitals or slight distortion can give a site a gradient or an asymmetry that the structure's symmetry forbids. Where it makes a site's atoms differ, the largest is given. An NQR line leaves out the hyperfine field of that order, which would split it.", "The remaining notes are on the crystal's structure and ground state.", "r²SCAN can give a metal moments that are too large, or that the real one lacks, and can choose the wrong order.", "r²SCAN's large moments on Mn made several metals' volumes over 5% too large in our tests."], "caution": "Some of these results are doubtful; see the notes after them.", "structure": {"cell": {"a": 8.509, "b": 5.061, "c": 7.875, "beta": 90.4}, "sites": [["Ti", "2a", 0, 0, 0], ["Ti", "2a", 0.0056, 0, 0.6419], ["Ti", "2a", 0.312, 0, 0.1484], ["Mn", "2a", 0.3215, 0, 0.5068], ["Mn", "2a", 0.4822, 0, 0.8191], ["Mn", "2a", 0.6525, 0, 0.073], ["Mn", "2a", 0.6599, 0, 0.5732], ["Mn", "2a", 0.8332, 0, 0.3187], ["Mn", "4b", 0.0738, 0.2416, 0.3255], ["Mn", "4b", 0.2448, 0.2448, 0.8269]], "relaxed_in": "r²SCAN", "starting_structure": "a calculated one, made by putting other elements into a structure from the Materials Project or the Crystallography Open Database and relaxing it with the learned potential PET-OMat"}, "values": {"sites": {"Ti1": {"Vzz_1e21_V_per_m2": -1.34, "asymmetry": 0.54, "isotope": "49Ti", "quadrupole_coupling_size_MHz": 7.98, "highest_NQR_line_MHz": 1.66}, "Ti2": {"Vzz_1e21_V_per_m2": -1.71, "asymmetry": 0.31, "isotope": "49Ti", "quadrupole_coupling_size_MHz": 10.2, "highest_NQR_line_MHz": 2.17}, "Ti3": {"Vzz_1e21_V_per_m2": -2.11, "asymmetry": 0.16, "isotope": "49Ti", "quadrupole_coupling_size_MHz": 12.6, "highest_NQR_line_MHz": 2.7}, "Mn1": {"Vzz_1e21_V_per_m2": 1.28, "asymmetry": 0.42, "Vzz_axis": "along b", "isotope": "55Mn", "quadrupole_coupling_size_MHz": 10.2, "highest_NQR_line_MHz": 2.97}, "Mn2": {"Vzz_1e21_V_per_m2": -1.72, "asymmetry": 0.38, "Vzz_axis": "at 32° to its shortest bond (to Mn)", "isotope": "55Mn", "quadrupole_coupling_size_MHz": 13.7, "highest_NQR_line_MHz": 4.02}, "Mn3": {"Vzz_1e21_V_per_m2": -3.45, "asymmetry": 0.2, "Vzz_axis": "along c", "isotope": "55Mn", "quadrupole_coupling_size_MHz": 27.5, "highest_NQR_line_MHz": 8.19}, "Mn4": {"Vzz_1e21_V_per_m2": -3.74, "asymmetry": 0.34, "Vzz_axis": "at 43° to its shortest bond (to Mn)", "isotope": "55Mn", "quadrupole_coupling_size_MHz": 29.8, "highest_NQR_line_MHz": 8.77}, "Mn5": {"Vzz_1e21_V_per_m2": -1.79, "asymmetry": 0.06, "Vzz_axis": "at 37° to its shortest bond (to Mn)", "isotope": "55Mn", "quadrupole_coupling_size_MHz": 14.3, "highest_NQR_line_MHz": 4.27}, "Mn6": {"Vzz_1e21_V_per_m2": 2.57, "asymmetry": 0.57, "Vzz_axis": "at 52° to its shortest bond (to Mn)", "isotope": "55Mn", "quadrupole_coupling_size_MHz": 20.5, "highest_NQR_line_MHz": 5.82}, "Mn7": {"Vzz_1e21_V_per_m2": 1.87, "asymmetry": 0.75, "Vzz_axis": "at 75° to its shortest bond (to Mn)", "isotope": "55Mn", "quadrupole_coupling_size_MHz": 14.9, "highest_NQR_line_MHz": 4.11}}}, "ground_state": {"method": "r²SCAN", "program": "dft", "energy_above_hull_meV_per_atom": 4, "magnetic_order": "antiferromagnetic"}, "notes_on_the_results": {"notes": ["By Löwdin's projections, Mn3's d orbitals hold 5.74 electrons, and dxy + dx²−y² − (dxz + dyz)/2 − dz² is −0.05, with z along the axis of Vzz; Mn4's d orbitals hold 5.74 electrons, and dxy + dx²−y² − (dxz + dyz)/2 − dz² is −0.03, with z along the axis of Vzz; Mn6's d orbitals hold 5.78 electrons, and dxy + dx²−y² − (dxz + dyz)/2 − dz² is +0.01, with z along the axis of Vzz. These counts move charge from anions to cations, so they compare only between sites with like neighbours, and to about 0.03 electron. A positive imbalance makes Vzz more positive, but uneven p orbitals, which aren't counted, often outweigh it.", "At Ti1, Ti2 and Ti3, a coarser mesh of k-points may change the gradient by up to a quarter, or by 0.04 × 10²¹ V/m² where it is small.", "The remaining notes are on the crystal's structure and ground state.", "The crystal's relaxation began in space group P3m1 with 12 atoms in the primitive cell, and didn't keep that symmetry."]}, "run_times": {"this_property": ["r²SCAN single point with electric field gradients, 2 runs (24 atoms, spin-polarised): 2.3 min (280 k-points) and 12 min (540 k-points) on 16 vCPUs (AMD EPYC).", "r²SCAN single point (24 atoms, 280 k-points, spin-polarised): 3.2 min on 16 vCPUs (AMD EPYC).", "Together these used 4.7 vCPU-hours."]}}